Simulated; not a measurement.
{"formula": "RhTe6Br3", "space_group": "R-3c", "property": "spin–orbit splittings at the band edges", "method": {"name": "r²SCAN with spin–orbit coupling", "program": "dft", "known_error": "In our tests on 11 semiconductors with no atom heavier than tellurium, r²SCAN's split-off energies were typically 5% under the measured ones (in Carrier and Wei, arXiv:cond-mat/0403409), while its gaps are usually too narrow, and its spin splittings have had only one test against measurement (Sakano et al., arXiv:1205.3005)."}, "notes": ["The bands, and so the gap, were made self-consistent with spin–orbit coupling, with no atom moved.", "The crystal has an inversion, which with time reversal keeps every level twofold, so no band's spins are split.", "Coordinates of k are in the reciprocal axes of the conventional cell.", "The remaining notes are on the crystal's structure and ground state.", "In our tests on compounds of Rh, Ir, Pd, Pt or Au with oxygen or a halogen, the gap in r²SCAN+rVV10 was typically 30 to 50% narrower than HSE06's, which may itself be too wide.", "With spin–orbit coupling a gap in r²SCAN+rVV10 is usually too narrow, so it needn't be nearer the real one than the gap without."], "caution": "The crystal's structure or ground state is in some doubt; see the notes after the results.", "structure": {"cell": {"a": 14.77, "c": 9.807}, "sites": [["Rh", "6a", 0, 0, 0.25], ["Te", "36f", 0.0742, 0.1718, 0.0942], ["Br", "18e", 0.7304, 0, 0.25]], "relaxed_in": "r²SCAN+rVV10", "starting_structure": "a calculated one from the Materials Project"}, "values": {"r²SCAN_gap_without_the_coupling_eV": 1.32, "r²SCAN_gap_with_the_coupling_eV": 1.05, "valence_top_at": "Γ", "conduction_bottom_at": "zone-boundary point k = (0.5, 0.5, 0)", "valence_spin_splitting_meV": 0, "valence_spin_splitting_coefficient_α_eV_Å": 0, "conduction_spin_splitting_meV": 0, "conduction_spin_splitting_coefficient_α_eV_Å": 0}, "ground_state": {"method": "r²SCAN+rVV10", "program": "dft", "energy_above_hull_meV_per_atom": 0, "magnetic_order": "none"}, "notes_on_the_results": {"notes": ["Without the coupling, the valence edge at Γ has three levels within 143 meV. With it, the second pair of levels there lies 84 meV lower than the first, and the third 776 meV lower. The closest fit to one threefold level has a split-off energy of 724 meV. That doesn't count as a value, since without the coupling another level lies 568 meV lower, and the coupling here may be strong enough to mingle the two.", "Without the coupling, the conduction edge isn't a threefold level that lies clear of the other bands, so it gets no split-off energy.", "The remaining notes are on the crystal's structure and ground state.", "The ground state's band edges weren't searched for again with spin–orbit coupling, so its gap with that may be too wide."]}, "run_times": {"this_property": ["r²SCAN single point, 2 runs (20 atoms): 14 s (3×3×3 k-mesh) and 25 s (4×4×4 k-mesh) on 4 vCPUs (AMD EPYC).", "r²SCAN single point with band energies, 2 runs (20 atoms, 3×3×3 k-mesh): 15 s (bands at 21 k-points) and 16 s (bands at 37 k-points) on 16 vCPUs (AMD EPYC).", "r²SCAN+SOC single point with band energies (20 atoms, 3×3×3 k-mesh, with a search for the band edges over many further k-points): 25 s on 16 vCPUs (AMD EPYC).", "Together these used 18 vCPU-minutes."]}}